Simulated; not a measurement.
{"formula": "Fe3(HPO4)4·4H2O", "space_group": "P2_1/c", "property": "magnetic ordering temperature, exchange couplings and magnons", "method": {"name": "r²SCAN+U (U = 2.5 eV on Fe) fit to collinear orders' energies, with a classical Monte Carlo", "program": "The DFT code and UppASD 6.0.2", "known_error": "On oxides and fluorides with a U it was mostly too low, and came within a quarter of the measured ordering temperature for 7 of 9 in our first test but only 1 of 11 in a second, where it gave 0.1 to 2 times the measured one, and it was far too high for a ferromagnetic iodide."}, "notes": ["The couplings are from the energies of collinear orders, with the relaxed crystal held. 24 runs were made, in cells of up to 156 atoms. The k-meshes have 6 to 12 points.", "The magnons are from linear spin-wave theory without anisotropy.", "The Curie–Weiss temperature is much rougher than an ordering temperature, and can have the wrong sign where couplings compete.", "A coupling's neighbours are the number of such pairs that an atom of its first site has, on average.", "With a U the couplings and magnons may still be too strong. Classical spins order too low, which can hide that in the temperature.", "An element's sites are numbered as they come in the structure.", "The remaining notes are on the crystal's structure and ground state.", "In our tests on oxides, the gap in r²SCAN with a U missed measured ones by 0.5 eV on average, and was about as often too wide as too narrow.", "r²SCAN+U can choose the wrong magnetic order, or give one to a crystal that really has none."], "structure": {"cell": {"a": 5.122, "b": 16.539, "c": 9.946, "beta": 119.31}, "sites": [["Fe", "2a", 0, 0, 0], ["Fe", "4e", 0.108, 0.1989, 0.381], ["H", "4e", -0.0131, 0.6161, 0.6712], ["H", "4e", 0.3131, 0.4656, 0.0285], ["H", "4e", 0.13, 0.0482, 0.76], ["H", "4e", 0.4203, 0.5835, 0.4384], ["H", "4e", 0.3198, 0.2042, 0.6915], ["H", "4e", 0.4252, 0.7081, 0.8504], ["P", "4e", 0.2647, 0.6923, 0.5044], ["P", "4e", 0.4656, 0.5745, 0.1841], ["O", "4e", -0.0088, 0.5583, 0.6917], ["O", "4e", 0.0672, 0.7002, 0.5779], ["O", "4e", 0.1273, 0.73, 0.3438], ["O", "4e", 0.212, 0.6356, 0.1236], ["O", "4e", 0.2926, 0.5971, 0.4881], ["O", "4e", 0.3089, 0.0957, 0.3694], ["O", "4e", 0.328, 0.0118, 0.6231], ["O", "4e", 0.375, 0.1857, 0.6154], ["O", "4e", 0.3851, 0.066, 0.1401], ["O", "4e", 0.4223, 0.2256, 0.8909]], "relaxed_in": "r²SCAN+U (U = 2.5 eV on Fe)", "starting_structure": "a measured one from the Crystallography Open Database"}, "values": {"neel_temperature_K": 12, "mean_field_temperature_K": 19, "curie_weiss_temperature_K": -22, "model_keeps_the_order": true, "magnon_bandwidth_meV": 2.3, "fastest_magnon_speed_km_per_s": 1.4, "slowest_magnon_speed_km_per_s": 0.46, "mean_spins_with_what_they_induce_μB": {"Fe1": 4.0, "Fe2": 5.0}, "chief_couplings": [{"pair": "Fe1–Fe2", "distance_Å": 4.84, "neighbours": 2, "spins": "parallel", "J_meV": -0.14}, {"pair": "Fe1–Fe2", "distance_Å": 5.21, "neighbours": 2, "spins": "parallel", "J_meV": 0.13}, {"pair": "Fe1–Fe2", "distance_Å": 6.03, "neighbours": 2, "spins": "opposed", "J_meV": -1.47}, {"pair": "Fe1–Fe2", "distance_Å": 6.46, "neighbours": 2, "spins": "opposed", "J_meV": -0.41}, {"pair": "Fe1–Fe2", "distance_Å": 6.49, "neighbours": 2, "spins": "opposed", "J_meV": -0.01}, {"pair": "Fe1–Fe2", "distance_Å": 7.24, "neighbours": 2, "spins": "parallel", "J_meV": -0.01}, {"pair": "Fe1–Fe2", "distance_Å": 9.22, "neighbours": 2, "spins": "opposed", "J_meV": 0.0}, {"pair": "Fe1–Fe1", "distance_Å": 5.12, "neighbours": 2, "spins": "opposed", "J_meV": -0.04}, {"pair": "Fe2–Fe2", "distance_Å": 5.12, "neighbours": 2, "spins": "opposed", "J_meV": -1.41}, {"pair": "Fe2–Fe2", "distance_Å": 5.25, "neighbours": 2, "spins": "parallel", "J_meV": -0.21}, {"pair": "Fe2–Fe2", "distance_Å": 5.37, "neighbours": 2, "spins": "opposed", "J_meV": -0.52}, {"pair": "Fe2–Fe2", "distance_Å": 7.26, "neighbours": 1, "spins": "parallel", "J_meV": -0.01}, {"pair": "Fe2–Fe2", "distance_Å": 7.46, "neighbours": 1, "spins": "opposed", "J_meV": 0.0}, {"pair": "Fe2–Fe2", "distance_Å": 8.58, "neighbours": 2, "spins": "parallel", "J_meV": 0.0}, {"pair": "Fe2–Fe2", "distance_Å": 8.68, "neighbours": 2, "spins": "opposed", "J_meV": -0.04}]}, "measured": ["Measured on Fe3(PO3OH)4(H2O)4 (phase not stated): Néel temperature 12 K (magnetic susceptibility)."], "ground_state": {"method": "r²SCAN+U", "program": "dft", "energy_above_hull_meV_per_atom": 5, "magnetic_order": "antiferromagnetic"}, "notes_on_the_results": {"notes": ["They are fitted to E = −Σ J e·e over pairs of unit vectors, so a positive J favours parallel spins. There are 16 couplings, out to 9.2 Å, which take in those of longer bonds. Of the couplings, 1 is too small to tell from none, and taken as none. The fit has no separate term for 5 bonds within that reach, the shortest at 7.94 Å, so their couplings are either missing or taken in by others. The fit misses the energies by 0.00 meV per spin, where those energies span 5.2 meV per spin.", "All of one atom's couplings add up to: Fe1 +3.83, Fe2 +5.36 meV. In such a sum each counts as positive where it favours this order. In the model, parallel spins lie 5.2 meV per spin above this order, with the structure held.", "In the model this order is stable against every small turn, so no spiral, canting or other order lies lower.", "With the same couplings, quantum spins that all had one S would have mean-field and Curie–Weiss temperatures (S + 1)/S times as large as these classical ones. But the model's moments differ in size, and if the real spins do too, no such factor holds."]}, "run_times": {"this_property": ["r²SCAN+U single point, 24 runs (spin-polarised): from 20 s (78 atoms, 12 k-points) to 1.8 min (156 atoms, 8 k-points) on 16 vCPUs, summing to 22 min.", "UppASD, classical Heisenberg Monte Carlo temperature scan with the model's ground state and spin waves (12 spins and 108 couplings per cell, supercells of some thousands of spins): 16 s on 16 vCPUs (AMD EPYC).", "Together these used 6.0 vCPU-hours."]}}